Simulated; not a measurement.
{"formula": "La5GaGe2", "space_group": "I4/mcm", "property": "magnetic ground state among collinear orders", "method": {"name": "r²SCAN", "program": "dft", "known_error": "On metals with no moment on V to Ni or in an f shell in our tests, it told rightly whether a magnet has a net moment or is an antiferromagnet in 4 of 7, gave moments to 7 of 18 that have no magnetic order, and made weak magnets' moments several times too large. Its competing phases and elements may have used any of our builds. Put on one zero, their energies agreed within 0.13 meV per atom in nine of ten, but about one magnetic run in fifty ended in another state."}, "notes": ["The moments are spins alone, and a site's is that within a sphere whose radius is about 0.4 of its atom's shortest bond.", "A label such as La2 counts that element's sites, in the structure's order."], "caution": "Some of these results are doubtful; see the notes after them.", "structure": {"cell": {"a": 8.14, "c": 14.193}, "sites": [["La", "4c", 0, 0, 0], ["La", "16l", 0.1768, 0.6768, 0.1468], ["Ga", "4a", 0, 0, 0.25], ["Ge", "8h", 0.3795, 0.8795, 0]], "relaxed_in": "r²SCAN", "starting_structure": "a calculated one from the Alexandria database"}, "values": {"magnetic_order": "antiferromagnetic", "kind_of_order_is_decided_in_this_method": false, "net_moment_μB_per_formula_unit": 0.0, "site_moments_μB": {"La2": [0.07, -0.07], "Ga": [0.01, -0.01]}, "list_of_orders": [{"order": "the ground state's order (spins opposed in none of the La2–La2 pairs at 3.38 Å and all at 4.17 Å)", "energy_meV_per_magnetic_atom": -0.7}, {"order": "spins opposed in all of the La2–La2 pairs at 3.38 Å and all at 4.17 Å", "energy_meV_per_magnetic_atom": -0.4}, {"order": "parallel spins", "energy_meV_per_magnetic_atom": 0}]}, "ground_state": {"method": "r²SCAN", "program": "dft", "energy_above_hull_meV_per_atom": 38}, "notes_on_the_results": {"notes": ["By their coarse meshes of k-points, the list's energies can be several meV off.", "The magnetic order is undecided, since the lowest states are too close to rank with confidence. The values are for one of them. Spins are parallel out to 4.11 Å, and opposed in all of the La2–La2 pairs at 4.17 Å and in none at 4.24 Å. Each spin is spread over several atoms or lies between them. The spin density's absolute value adds up to 1.03 μB per formula unit, and the moments within atomic spheres, without their signs, to 0.30. The state that counts as parallel spins has a net moment of 0.09 μB per formula unit, though part of that state's own spin density is opposed, so that its absolute value adds up to 1.22. DFT often gives a metal weak moments that the real one lacks, so this one's may not be real.", "This is the lowest state found from 12 collinear starts. The list's distances and energies, per magnetic atom, are from rougher runs with fewer k-points, on the structure relaxed from parallel spins. With the full k-points, and relaxed only where that promised a gain, this state lies 1.5 meV per magnetic atom below parallel spins. Relaxing this order promised next to no gain, so its structure is the one to which the parallel start relaxed. Most of the moment lies outside the spheres of the atoms that count as magnetic, so these energies aren't couplings between those atoms' spins. The list leaves out the starts that lost their opposed spins, or that were compared only on other k-points. The atoms that count as magnetic here are 4/5 of the La.", "Another opposed order of its spins, which wasn't relaxed, may lie as low, and would have somewhat different moments and bands."]}}